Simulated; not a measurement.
{"series": "on α-cristobalite SiO₂(101) with 4.9 single silanols per nm²: M(NEtMe)₄ binds at O–H and loses NEtMe as HNEtMe", "what_changes": "the central atom M", "about": "These values are gathered from the members' own records, and the series may have further members that aren't given here. A pair of members is compared in the methods that have both. The methods disagree on it if two put it in opposite orders, each by more than any stated margin, and it's otherwise too close to tell if one is within that margin. Signs are counted likewise. A percentage is null where the mean size is within the margin. Agreement between methods doesn't show that they're right.", "quantities": [{"quantity": "the adsorption energy, in eV", "methods_and_checks": ["Plane-wave PAW DFT on slabs in the DFT code, with no zero-point terms. A learned potential proposed the structures, r²SCAN+rVV10 converged them, and any other method is a single point on those. This sort of step missed our check against measurements. Against 4 measured apparent activation energies, of silanes with silica's OH and of water with Al–CH₃, with zero-point terms added, r²SCAN+rVV10 was off by 0.27 eV on average (31% of their mean size), and too low in 2. On the same structures the error was 0.26 eV (30%) in HSE06-D3(BJ), 0.28 eV (33%) in rev-vdW-DF2, 0.48 eV (56%) in RPBE. Of 5 differences over 0.3 eV between those cases, r²SCAN+rVV10 had the right sign in 3, and was off by 0.45 eV (55%) on average. One reference was measured in supercritical CO₂, and one is our slope through two measured rates. No barrier of a metal precursor, or on a nitride, was checked. As a rough test of energies, one molecule's ligand exchanges in r²SCAN+rVV10 released this share of a whole cycle's measured heat, which includes the film's condensation: 72% for Al₂O₃. RPBE has no dispersion term, so can put a state that dispersion binds, as it does a large adsorbed molecule, far too high. The methods' agreement is therefore also counted without it."], "members": [{"member": "Hf", "note": "Its own record lists a doubt.", "r²SCAN+rVV10": -1.25, "HSE06-D3(BJ)": -1.3, "rev-vdW-DF2": -1.13, "RPBE": 0.51, "ωB97M-V": -1.16}, {"member": "V", "note": "Its own record lists a doubt. Its path starts with one bond already parted, for which no saddle was located. Its barrier is out of a deeper well, in which a bond has already changed.", "r²SCAN+rVV10": -1.07, "HSE06-D3(BJ)": -1.08, "rev-vdW-DF2": -0.93, "RPBE": 0.35, "ωB97M-V": -1.04}], "agreement": {"margin": 0.03, "all methods but RPBE": {"on_each_member's_sign": {"agree": 2, "disagree": 0}, "on_each_pair's_order": {"agree": 1, "disagree": 0}}, "all methods": {"on_each_member's_sign": {"agree": 0, "disagree": 2}, "on_each_pair's_order": {"agree": 0, "disagree": 1}}, "HSE06-D3(BJ) against r²SCAN+rVV10": {"on_each_member's_sign": {"agree": 2, "disagree": 0}, "on_each_pair's_order": {"agree": 1, "disagree": 0}, "mean_difference": -0.03, "mean_absolute_difference_as_percent_of_the_mean_size": 2.6, "mean_absolute_difference_in_changes_between_members_as_percent_of_their_mean_size": 22.2}, "rev-vdW-DF2 against r²SCAN+rVV10": {"on_each_member's_sign": {"agree": 2, "disagree": 0}, "on_each_pair's_order": {"agree": 1, "disagree": 0}, "mean_difference": 0.13, "mean_absolute_difference_as_percent_of_the_mean_size": 11.2, "mean_absolute_difference_in_changes_between_members_as_percent_of_their_mean_size": 11.1}, "ωB97M-V against r²SCAN+rVV10": {"on_each_member's_sign": {"agree": 2, "disagree": 0}, "on_each_pair's_order": {"agree": 1, "disagree": 0}, "mean_difference": 0.06, "mean_absolute_difference_as_percent_of_the_mean_size": 5.2, "mean_absolute_difference_in_changes_between_members_as_percent_of_their_mean_size": 33.3}, "RPBE against r²SCAN+rVV10": {"on_each_member's_sign": {"agree": 0, "disagree": 2}, "on_each_pair's_order": {"agree": 0, "disagree": 1}, "mean_difference": 1.59, "mean_absolute_difference_as_percent_of_the_mean_size": 137.1, "mean_absolute_difference_in_changes_between_members_as_percent_of_their_mean_size": 188.9}}}, {"quantity": "the reaction energy, in eV", "methods_and_checks": ["Plane-wave PAW DFT on slabs in the DFT code, with no zero-point terms. A learned potential proposed the structures, r²SCAN+rVV10 converged them, and any other method is a single point on those. This sort of step missed our check against measurements. Against 4 measured apparent activation energies, of silanes with silica's OH and of water with Al–CH₃, with zero-point terms added, r²SCAN+rVV10 was off by 0.27 eV on average (31% of their mean size), and too low in 2. On the same structures the error was 0.26 eV (30%) in HSE06-D3(BJ), 0.28 eV (33%) in rev-vdW-DF2, 0.48 eV (56%) in RPBE. Of 5 differences over 0.3 eV between those cases, r²SCAN+rVV10 had the right sign in 3, and was off by 0.45 eV (55%) on average. One reference was measured in supercritical CO₂, and one is our slope through two measured rates. No barrier of a metal precursor, or on a nitride, was checked. As a rough test of energies, one molecule's ligand exchanges in r²SCAN+rVV10 released this share of a whole cycle's measured heat, which includes the film's condensation: 72% for Al₂O₃. RPBE has no dispersion term, so can put a state that dispersion binds, as it does a large adsorbed molecule, far too high. The methods' agreement is therefore also counted without it."], "members": [{"member": "Hf", "note": "Its own record lists a doubt.", "r²SCAN+rVV10": -2.04, "HSE06-D3(BJ)": -2.07, "rev-vdW-DF2": -1.83, "RPBE": -0.69, "ωB97M-V": -2.09}, {"member": "V", "note": "Its own record lists a doubt. Its barrier is out of a deeper well, in which a bond has already changed.", "r²SCAN+rVV10": -1.45, "HSE06-D3(BJ)": -1.53, "rev-vdW-DF2": -1.31, "RPBE": -0.43, "ωB97M-V": -1.47}, {"member": "Zr", "note": "Its own record lists a doubt.", "r²SCAN+rVV10": -2.07, "HSE06-D3(BJ)": -2.11, "rev-vdW-DF2": -1.87, "RPBE": -0.71, "ωB97M-V": -2.12}], "agreement": {"margin": 0.03, "all methods but RPBE": {"on_each_member's_sign": {"agree": 3, "disagree": 0}, "on_each_pair's_order": {"agree": 2, "disagree": 0, "too_close_to_tell": 1}}, "all methods": {"on_each_member's_sign": {"agree": 3, "disagree": 0}, "on_each_pair's_order": {"agree": 2, "disagree": 0, "too_close_to_tell": 1}}, "HSE06-D3(BJ) against r²SCAN+rVV10": {"on_each_member's_sign": {"agree": 3, "disagree": 0}, "on_each_pair's_order": {"agree": 2, "disagree": 0, "too_close_to_tell": 1}, "mean_difference": -0.05, "mean_absolute_difference_as_percent_of_the_mean_size": 2.7, "mean_absolute_difference_in_changes_between_members_as_percent_of_their_mean_size": 8.1}, "rev-vdW-DF2 against r²SCAN+rVV10": {"on_each_member's_sign": {"agree": 3, "disagree": 0}, "on_each_pair's_order": {"agree": 2, "disagree": 0, "too_close_to_tell": 1}, "mean_difference": 0.183, "mean_absolute_difference_as_percent_of_the_mean_size": 9.9, "mean_absolute_difference_in_changes_between_members_as_percent_of_their_mean_size": 11.3}, "ωB97M-V against r²SCAN+rVV10": {"on_each_member's_sign": {"agree": 3, "disagree": 0}, "on_each_pair's_order": {"agree": 2, "disagree": 0, "too_close_to_tell": 1}, "mean_difference": -0.04, "mean_absolute_difference_as_percent_of_the_mean_size": 2.2, "mean_absolute_difference_in_changes_between_members_as_percent_of_their_mean_size": 4.8}, "RPBE against r²SCAN+rVV10": {"on_each_member's_sign": {"agree": 3, "disagree": 0}, "on_each_pair's_order": {"agree": 2, "disagree": 0, "too_close_to_tell": 1}, "mean_difference": 1.24, "mean_absolute_difference_as_percent_of_the_mean_size": 67.1, "mean_absolute_difference_in_changes_between_members_as_percent_of_their_mean_size": 54.8}}}]}